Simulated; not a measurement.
{"material": "TiCu₂Al on ZnTe(001)", "family": "metallic compounds on III–V and II–VI semiconductors", "design": {"semiconductor": "ZnTe", "face": "(001)", "contact": "TiCu2Al"}, "name": "TiCu₂Al on ZnTe(001)", "semiconductor": "ZnTe", "semiconductor_face": "(001)", "contact": "TiCu2Al", "contact_structure": "relaxed from COD 1541231", "contact_space_group": "Fm-3m", "spin": "none, so any magnetic order is left out", "terminating_element": null, "segregated_element": null, "method": "Periodic cells of alternating semiconductor and contact, each with two interfaces and its own orientation of the contact, which takes the strain. The learned potential PET-MAD chose each cell's endings and arrangement. Our DFT code then relaxed all but the semiconductor's middle in r²SCAN (PAW, 480 eV). A barrier joins r²SCAN's Fermi level to the bulk's HSE06 band edges through the electrostatic potential in that middle, with spin–orbit coupling in the valence edge. It and the interface energy are means of the cell's two interfaces. The interface energy is against the bulk semiconductor and the strained contact, whose strain energy is the learned potential's, at the chemical potentials given, which are in the middle of any range that is left free, and against the pure element for any added atoms. That with no reservoir has each cell at the potentials that favour it least, of those that the two crystals allow. A relaxation has settled once its forces are under 0.12 eV/Å and the next step promises under 0.03 eV, or once they are under 0.35 eV/Å and two steps have gained under 0.03 eV.", "check_against_measurements": {"summary": "This method failed its comparison with measurements on such contacts. Against 47 published barriers of cleanly laid contacts on III–V crystals, nearly all pure metals and two on an antimony-covered face, it was 0.30 eV off (root mean square), and 0.19 eV too low on average. The difference between two contacts on one crystal was 0.22 eV off, which is worse than the 0.17 eV of predicting none, though the difference between two semiconductors under one metal did beat that. These compounds, the ordered alloys and interface energies are unchecked. So these values are this method's, and aren't known to be a real contact's.", "properties": {}}, "notes": ["every interface is clean and at 0 K; the search lets the outer 3 to 4 Å of each crystal mix, which for a reactive metal can take up most or all of the contact, as that may be only 11 Å thick", "the search is short and can miss the lowest arrangement, and the barriers have no image lowering or band bending", "the k-mesh is shifted to leave out the zone's centre, so states at a band's very edge aren't sampled; a negative barrier means that the Fermi level lies in the band, and its size is rough", "VASP supplied the band edges' small steps from the k-mesh to the true extrema, and the spin–orbit shift", "the comparison with measurements above has no II–VI crystal; in a separate one, electron barriers on ZnS, ZnTe and CdTe were nearly 0.4 eV too low"], "caution": "Some of these results are doubtful; see the notes after them.", "electron_barrier_eV": 0.7, "hole_barrier_eV": 1.26, "hse06_band_gap_eV": 1.96, "interface_energy_J_per_m2": 0.94, "interface_energy_with_no_reservoir_J_per_m2": 1.28, "values_are": "means over the cells", "cells_without_a_result": 0, "barrier_standard_error_eV": 0.11, "barrier_standard_error_is": "from these cells' scatter", "chemical_potentials_against_the_elements_eV": {"Zn": -0.57, "Te": -0.57, "Ti": -0.46, "Cu": -0.23, "Al": -0.46}, "cells": [{"contact_face": "(100)", "contact_strains_percent": [2.2, 2.2], "area_angstrom2": 37.4, "formula": "Al8Cu16Te16Ti8Zn14", "electron_barrier_eV": 0.81, "hole_barrier_eV": 1.15, "interface_energy_J_per_m2": 0.72, "k_mesh": [4, 4, 1], "largest_force_eV_per_angstrom": 0.039, "relaxation_settled": true, "thickest_mixed_layer_angstrom": 0.0, "contact_atoms": 32, "contact_atoms_over_3.6_angstrom_from_the_semiconductors": 24, "structure_from_the_learned_potential": {"lattice_angstrom": [[4.324, 4.324, 0.0], [-4.324, 4.324, 0.0], [4.319, -0.004, 35.908]], "species": ["Cu", "Cu", "Cu", "Cu", "Al", "Ti", "Al", "Ti", "Cu", "Cu", "Te", "Te", "Zn", "Zn", "Te", "Te", "Zn", "Zn", "Te", "Te", "Zn", "Zn", "Te", "Te", "Zn", "Zn", "Te", "Te", "Zn", "Zn", "Te", "Te", "Zn", "Zn", "Te", "Te", "Zn", "Zn", "Te", "Te", "Cu", "Cu", "Al", "Al", "Ti", "Ti", "Cu", "Cu", "Cu", "Cu", "Ti", "Al", "Ti", "Al", "Cu", "Cu", "Cu", "Cu", "Ti", "Al", "Ti", "Al"], "cartesian_positions_angstrom": [[2.161, 2.17, -14.313], [-2.161, 2.17, -14.311], [-0.002, 8.643, -14.281], [-0.002, 4.317, -14.28], [-0.001, 6.484, -12.83], [-2.167, 4.332, -12.82], [-0.0, 2.16, -12.83], [2.158, 4.331, -12.82], [2.161, 6.493, -11.428], [-2.162, 6.493, -11.427], [2.162, 4.33, -9.942], [-2.157, 4.33, -9.942], [-4.322, 4.324, -8.405], [0.002, 4.324, -8.402], [0.0, 2.161, -6.891], [0.0, 6.488, -6.891], [2.162, 6.486, -5.35], [2.162, 2.162, -5.35], [-2.162, 4.324, -3.822], [2.162, 4.324, -3.822], [4.324, 4.324, -2.293], [0.0, 4.324, -2.293], [0.0, 2.162, -0.764], [0.0, 6.486, -0.764], [2.162, 6.486, 0.764], [2.162, 2.162, 0.764], [-2.162, 4.324, 2.293], [2.162, 4.324, 2.293], [4.324, 4.324, 3.822], [0.0, 4.324, 3.822], [0.0, 2.162, 5.35], [0.0, 6.486, 5.35], [2.162, 6.483, 6.862], [2.162, 2.159, 6.862], [-2.166, 4.32, 8.403], [2.16, 4.32, 8.403], [-0.004, -0.0, 9.917], [-0.004, 4.323, 9.916], [0.001, 2.161, 11.454], [0.002, 6.483, 11.454], [2.163, 2.158, 12.944], [2.163, 6.482, 12.945], [2.153, 4.322, 14.352], [-2.171, 4.323, 14.352], [0.001, 2.156, 14.338], [-0.0, 6.479, 14.338], [4.311, 4.316, 15.798], [-0.012, 4.315, 15.798], [-2.16, 2.163, 15.832], [2.163, 2.163, 15.834], [-2.171, 4.323, 17.278], [-0.003, 2.157, 17.26], [2.153, 4.324, 17.278], [-0.002, 6.481, 17.259], [2.158, 2.162, 18.714], [2.159, 6.485, 18.715], [-0.008, 4.317, 18.714], [4.316, 4.318, 18.713], [-0.005, 6.48, 20.147], [2.156, 4.324, 20.168], [-0.004, 2.156, 20.148], [-2.168, 4.325, 20.168]]}, "structure_relaxed_in_r2scan": {"lattice_angstrom": [[4.324, 4.324, 0.0], [-4.324, 4.324, 0.0], [4.321, -0.002, 35.848]], "species": ["Cu", "Cu", "Cu", "Cu", "Al", "Ti", "Al", "Ti", "Cu", "Cu", "Te", "Te", "Zn", "Zn", "Te", "Te", "Zn", "Zn", "Te", "Te", "Zn", "Zn", "Te", "Te", "Zn", "Zn", "Te", "Te", "Zn", "Zn", "Te", "Te", "Zn", "Zn", "Te", "Te", "Zn", "Zn", "Te", "Te", "Cu", "Cu", "Al", "Al", "Ti", "Ti", "Cu", "Cu", "Cu", "Cu", "Ti", "Al", "Ti", "Al", "Cu", "Cu", "Cu", "Cu", "Ti", "Al", "Ti", "Al"], "cartesian_positions_angstrom": [[2.162, 2.162, -14.276], [-2.162, 2.162, -14.275], [0.0, 8.645, -14.237], [0.0, 4.321, -14.237], [-0.0, 6.483, -12.836], [-2.161, 4.322, -12.807], [-0.0, 2.16, -12.836], [2.162, 4.322, -12.807], [2.162, 6.484, -11.424], [-2.162, 6.484, -11.424], [2.162, 4.322, -9.942], [-2.161, 4.322, -9.942], [-4.323, 4.322, -8.415], [0.001, 4.322, -8.414], [0.0, 2.161, -6.883], [0.0, 6.485, -6.883], [2.162, 6.486, -5.35], [2.162, 2.162, -5.35], [-2.162, 4.324, -3.822], [2.162, 4.324, -3.822], [4.324, 4.324, -2.293], [0.0, 4.324, -2.293], [0.0, 2.162, -0.764], [0.0, 6.486, -0.764], [2.162, 6.486, 0.764], [2.162, 2.162, 0.764], [-2.162, 4.324, 2.293], [2.162, 4.324, 2.293], [4.324, 4.324, 3.822], [0.0, 4.324, 3.822], [0.0, 2.162, 5.35], [0.0, 6.486, 5.35], [2.162, 6.484, 6.878], [2.162, 2.16, 6.878], [-2.163, 4.322, 8.41], [2.161, 4.322, 8.41], [-0.002, -0.002, 9.943], [-0.002, 4.321, 9.943], [-0.002, 2.159, 11.473], [-0.002, 6.483, 11.473], [2.16, 2.158, 12.956], [2.16, 6.482, 12.957], [2.159, 4.32, 14.371], [-2.165, 4.32, 14.371], [-0.002, 2.158, 14.341], [-0.002, 6.482, 14.341], [4.32, 4.32, 15.772], [-0.004, 4.32, 15.772], [-2.162, 2.159, 15.811], [2.161, 2.159, 15.812], [-2.165, 4.321, 17.291], [-0.002, 2.158, 17.234], [2.159, 4.321, 17.291], [-0.002, 6.482, 17.234], [2.16, 2.16, 18.694], [2.16, 6.483, 18.694], [-0.004, 4.319, 18.694], [4.32, 4.319, 18.694], [-0.003, 6.481, 20.096], [2.159, 4.321, 20.152], [-0.002, 2.158, 20.096], [-2.165, 4.322, 20.152]]}}, {"contact_face": "(100)", "contact_strains_percent": [2.2, 2.2], "area_angstrom2": 93.5, "formula": "Al25Cu40Te40Ti25Zn35", "electron_barrier_eV": 0.59, "hole_barrier_eV": 1.37, "interface_energy_J_per_m2": 1.16, "k_mesh": [4, 4, 1], "largest_force_eV_per_angstrom": 0.066, "relaxation_settled": true, "thickest_mixed_layer_angstrom": 0.0, "contact_atoms": 90, "contact_atoms_over_3.6_angstrom_from_the_semiconductors": 72, "structure_from_the_learned_potential": {"lattice_angstrom": [[4.324, 8.647, 0.0], [-8.647, 4.324, 0.0], [1.272, 0.379, 37.62]], "species": ["Ti", "Ti", "Ti", "Ti", "Al", "Ti", "Al", "Al", "Al", "Al", "Cu", "Cu", "Cu", "Cu", "Cu", "Cu", "Cu", "Cu", "Cu", "Cu", "Al", "Ti", "Al", "Al", "Al", "Al", "Ti", "Ti", "Ti", "Ti", "Te", "Te", "Te", "Te", "Te", "Zn", "Zn", "Zn", "Zn", "Zn", "Te", "Te", "Te", "Te", "Te", "Zn", "Zn", "Zn", "Zn", "Zn", "Te", "Te", "Te", "Te", "Te", "Zn", "Zn", "Zn", "Zn", "Zn", "Te", "Te", "Te", "Te", "Te", "Zn", "Zn", "Zn", "Zn", "Zn", "Te", "Te", "Te", "Te", "Te", "Zn", "Zn", "Zn", "Zn", "Zn", "Te", "Te", "Te", "Te", "Te", "Zn", "Zn", "Zn", "Zn", "Zn", "Te", "Te", "Te", "Te", "Te", "Zn", "Zn", "Zn", "Zn", "Zn", "Te", "Te", "Te", "Te", "Te", "Ti", "Ti", "Ti", "Ti", "Al", "Al", "Al", "Al", "Ti", "Al", "Cu", "Cu", "Cu", "Cu", "Cu", "Cu", "Cu", "Cu", "Cu", "Cu", "Al", "Al", "Al", "Al", "Al", "Ti", "Ti", "Ti", "Ti", "Ti", "Cu", "Cu", "Cu", "Cu", "Cu", "Cu", "Cu", "Cu", "Cu", "Cu", "Ti", "Al", "Ti", "Al", "Ti", "Al", "Ti", "Al", "Ti", "Al", "Cu", "Cu", "Cu", "Cu", "Cu", "Cu", "Cu", "Cu", "Cu", "Cu"], "cartesian_positions_angstrom": [[-4.295, 6.503, -15.228], [-3.512, 12.529, -15.186], [-0.745, 9.113, -15.176], [-1.661, 2.995, -15.15], [-4.745, 3.476, -15.172], [1.714, 5.684, -15.141], [-3.835, 9.528, -15.168], [-1.255, 6.023, -15.162], [1.314, 2.653, -15.15], [2.192, 8.662, -15.157], [-2.482, 7.823, -13.848], [-6.102, 5.166, -13.845], [-2.956, 4.702, -13.775], [-5.633, 8.303, -13.768], [-2.121, 10.83, -13.655], [-3.469, 1.935, -13.605], [-5.119, 11.076, -13.608], [-0.241, 1.382, -13.584], [0.288, 7.274, -13.573], [0.024, 4.344, -13.562], [-4.302, 6.506, -12.448], [2.178, 8.663, -12.403], [-3.499, 12.445, -12.326], [-0.762, 9.204, -12.321], [-1.635, 2.979, -12.258], [1.706, 5.694, -12.256], [-3.786, 9.289, -12.228], [-4.784, 3.73, -12.208], [-7.008, 6.822, -12.098], [-1.603, 6.175, -12.09], [-2.077, 8.316, -10.047], [-6.558, 4.676, -10.045], [-2.128, 4.35, -9.977], [2.114, 4.316, -9.966], [2.167, 8.673, -9.788], [-4.309, 8.625, -8.477], [-4.34, 4.342, -8.466], [-0.008, 4.322, -8.339], [-0.006, 8.669, -8.354], [-8.633, 4.3, -8.352], [-0.029, 10.858, -6.919], [-4.323, 6.487, -6.94], [-4.293, 10.758, -6.921], [0.016, 2.155, -6.869], [-0.016, 6.494, -6.87], [2.162, 6.486, -5.35], [-2.162, 2.162, -5.35], [-2.162, 6.486, -5.35], [-2.162, 10.809, -5.35], [-6.486, 6.486, -5.35], [2.162, 8.647, -3.822], [-2.162, 4.324, -3.822], [-2.162, 8.647, -3.822], [-6.486, 4.324, -3.822], [-6.486, 8.647, -3.822], [-4.324, 8.647, -2.293], [0.0, 0.0, -2.293], [0.0, 4.324, -2.293], [0.0, 8.647, -2.293], [-4.324, 4.324, -2.293], [-4.324, 10.809, -0.764], [0.0, 2.162, -0.764], [0.0, 6.486, -0.764], [0.0, 10.809, -0.764], [-4.324, 6.486, -0.764], [-2.162, 6.486, 0.764], [-2.162, 10.809, 0.764], [-6.486, 6.486, 0.764], [2.162, 6.486, 0.764], [-2.162, 2.162, 0.764], [-2.162, 8.647, 2.293], [-6.486, 4.324, 2.293], [-6.486, 8.647, 2.293], [2.162, 8.647, 2.293], [-2.162, 4.324, 2.293], [0.0, 4.324, 3.822], [0.0, 8.647, 3.822], [-4.324, 4.324, 3.822], [-4.324, 8.647, 3.822], [-8.647, 4.324, 3.822], [0.0, 6.486, 5.35], [0.0, 10.809, 5.35], [-4.324, 6.486, 5.35], [-4.324, 10.809, 5.35], [0.0, 2.162, 5.35], [-6.482, 6.466, 6.845], [2.167, 6.507, 6.861], [-2.162, 2.161, 6.845], [-2.167, 6.46, 6.866], [-2.164, 10.823, 6.845], [2.153, 4.306, 8.356], [-2.159, 8.663, 8.363], [-2.21, 4.281, 8.434], [2.205, 8.683, 8.43], [-6.488, 4.319, 8.455], [-4.333, 8.654, 9.829], [0.007, 8.652, 9.852], [-0.012, 4.31, 9.85], [-4.345, 4.308, 9.988], [-8.636, 4.339, 9.983], [0.018, 6.48, 11.286], [-4.334, 6.539, 11.464], [-4.311, 10.767, 11.483], [0.356, 2.238, 11.546], [-0.346, 10.718, 11.555], [-6.15, 7.0, 13.6], [-2.485, 10.24, 13.598], [-0.593, 0.435, 13.702], [-3.686, 3.775, 13.734], [-2.956, 6.943, 13.753], [2.968, 5.953, 13.762], [-0.544, 3.486, 13.821], [0.548, 9.404, 13.819], [0.012, 6.461, 13.902], [-6.472, 4.292, 13.949], [-4.308, 8.614, 15.066], [1.372, 4.549, 15.078], [-1.371, 8.35, 15.077], [1.931, 7.797, 15.108], [-1.9, 5.12, 15.106], [-2.139, 2.099, 15.157], [-4.672, 5.626, 15.268], [-3.95, 11.593, 15.283], [0.837, 1.766, 15.345], [-0.833, 11.126, 15.354], [0.006, 6.451, 16.655], [-6.001, 7.325, 16.649], [-2.63, 9.894, 16.658], [-3.449, 3.828, 16.67], [3.473, 9.061, 16.682], [2.979, 5.975, 16.643], [-2.969, 6.924, 16.65], [0.465, 9.392, 16.674], [-0.45, 3.504, 16.672], [-6.477, 4.287, 16.734], [1.78, 7.729, 18.142], [-0.842, 11.146, 18.095], [-7.787, 6.07, 18.097], [-1.773, 5.171, 18.134], [-4.313, 8.613, 18.112], [1.317, 4.692, 18.135], [-1.299, 8.2, 18.141], [-3.938, 11.6, 18.096], [-2.15, 2.124, 18.105], [-4.698, 5.615, 18.084], [3.482, 9.05, 19.584], [-0.426, 3.432, 19.551], [-3.477, 3.86, 19.557], [-3.023, 6.894, 19.587], [-6.024, 7.305, 19.56], [-5.625, 10.322, 19.559], [-0.006, 6.439, 19.532], [0.46, 9.478, 19.561], [-2.586, 9.906, 19.569], [-6.486, 4.273, 19.543], [-2.136, 2.17, 20.982], [-4.802, 5.562, 21.033], [1.302, 4.713, 21.002], [-1.231, 8.191, 21.024], [-3.911, 11.591, 20.989], [1.717, 7.723, 20.972], [-0.855, 11.198, 21.026], [-7.75, 6.035, 20.982], [-1.701, 5.104, 21.025], [-4.347, 8.661, 21.037]]}, "structure_relaxed_in_r2scan": {"lattice_angstrom": [[4.324, 8.647, 0.0], [-8.647, 4.324, 0.0], [1.273, 0.38, 37.652]], "species": ["Ti", "Ti", "Ti", "Ti", "Al", "Ti", "Al", "Al", "Al", "Al", "Cu", "Cu", "Cu", "Cu", "Cu", "Cu", "Cu", "Cu", "Cu", "Cu", "Al", "Ti", "Al", "Al", "Al", "Al", "Ti", "Ti", "Ti", "Ti", "Te", "Te", "Te", "Te", "Te", "Zn", "Zn", "Zn", "Zn", "Zn", "Te", "Te", "Te", "Te", "Te", "Zn", "Zn", "Zn", "Zn", "Zn", "Te", "Te", "Te", "Te", "Te", "Zn", "Zn", "Zn", "Zn", "Zn", "Te", "Te", "Te", "Te", "Te", "Zn", "Zn", "Zn", "Zn", "Zn", "Te", "Te", "Te", "Te", "Te", "Zn", "Zn", "Zn", "Zn", "Zn", "Te", "Te", "Te", "Te", "Te", "Zn", "Zn", "Zn", "Zn", "Zn", "Te", "Te", "Te", "Te", "Te", "Zn", "Zn", "Zn", "Zn", "Zn", "Te", "Te", "Te", "Te", "Te", "Ti", "Ti", "Ti", "Ti", "Al", "Al", "Al", "Al", "Ti", "Al", "Cu", "Cu", "Cu", "Cu", "Cu", "Cu", "Cu", "Cu", "Cu", "Cu", "Al", "Al", "Al", "Al", "Al", "Ti", "Ti", "Ti", "Ti", "Ti", "Cu", "Cu", "Cu", "Cu", "Cu", "Cu", "Cu", "Cu", "Cu", "Cu", "Ti", "Al", "Ti", "Al", "Ti", "Al", "Ti", "Al", "Ti", "Al", "Cu", "Cu", "Cu", "Cu", "Cu", "Cu", "Cu", "Cu", "Cu", "Cu"], "cartesian_positions_angstrom": [[-4.296, 6.498, -15.229], [-3.536, 12.545, -15.206], [-0.726, 9.097, -15.188], [-1.677, 2.956, -15.149], [-4.753, 3.475, -15.16], [1.733, 5.714, -15.138], [-3.828, 9.519, -15.152], [-1.251, 6.008, -15.154], [1.31, 2.666, -15.128], [2.189, 8.662, -15.154], [-2.458, 7.82, -13.847], [-6.125, 5.159, -13.842], [-2.944, 4.691, -13.761], [-5.644, 8.314, -13.744], [-2.117, 10.826, -13.645], [-3.493, 1.942, -13.572], [-5.104, 11.062, -13.573], [-0.225, 1.413, -13.516], [0.274, 7.238, -13.512], [0.022, 4.345, -13.56], [-4.3, 6.502, -12.474], [2.18, 8.662, -12.411], [-3.505, 12.451, -12.335], [-0.752, 9.18, -12.329], [-1.654, 2.996, -12.274], [1.714, 5.674, -12.264], [-3.747, 9.261, -12.236], [-4.817, 3.744, -12.218], [-6.966, 6.816, -12.077], [-1.641, 6.172, -12.068], [-2.086, 8.309, -10.044], [-6.554, 4.678, -10.046], [-2.121, 4.314, -9.984], [2.122, 4.34, -9.975], [2.165, 8.653, -9.779], [-4.301, 8.635, -8.477], [-4.344, 4.332, -8.479], [0.001, 4.324, -8.355], [-0.0, 8.676, -8.376], [-8.641, 4.295, -8.377], [-0.027, 10.852, -6.894], [-4.324, 6.483, -6.915], [-4.295, 10.767, -6.895], [0.014, 2.153, -6.854], [-0.014, 6.495, -6.854], [2.162, 6.486, -5.35], [-2.162, 2.162, -5.35], [-2.162, 6.486, -5.35], [-2.162, 10.809, -5.35], [-6.486, 6.486, -5.35], [2.162, 8.647, -3.822], [-2.162, 4.324, -3.822], [-2.162, 8.647, -3.822], [-6.486, 4.324, -3.822], [-6.486, 8.647, -3.822], [-4.324, 8.647, -2.293], [0.0, 0.0, -2.293], [0.0, 4.324, -2.293], [0.0, 8.647, -2.293], [-4.324, 4.324, -2.293], [-4.324, 10.809, -0.764], [0.0, 2.162, -0.764], [0.0, 6.486, -0.764], [0.0, 10.809, -0.764], [-4.324, 6.486, -0.764], [-2.162, 6.486, 0.764], [-2.162, 10.809, 0.764], [-6.486, 6.486, 0.764], [2.162, 6.486, 0.764], [-2.162, 2.162, 0.764], [-2.162, 8.647, 2.293], [-6.486, 4.324, 2.293], [-6.486, 8.647, 2.293], [2.162, 8.647, 2.293], [-2.162, 4.324, 2.293], [0.0, 4.324, 3.822], [0.0, 8.647, 3.822], [-4.324, 4.324, 3.822], [-4.324, 8.647, 3.822], [-8.647, 4.324, 3.822], [0.0, 6.486, 5.35], [0.0, 10.809, 5.35], [-4.324, 6.486, 5.35], [-4.324, 10.809, 5.35], [0.0, 2.162, 5.35], [-6.483, 6.464, 6.865], [2.167, 6.499, 6.884], [-2.162, 2.16, 6.86], [-2.167, 6.468, 6.886], [-2.165, 10.826, 6.866], [2.154, 4.302, 8.359], [-2.155, 8.665, 8.362], [-2.205, 4.284, 8.416], [2.203, 8.682, 8.416], [-6.49, 4.322, 8.444], [-4.326, 8.644, 9.858], [0.02, 8.648, 9.885], [-0.02, 4.315, 9.881], [-4.334, 4.3, 9.997], [-8.644, 4.342, 10.0], [0.012, 6.479, 11.282], [-4.305, 6.527, 11.481], [-4.338, 10.761, 11.491], [0.359, 2.231, 11.551], [-0.346, 10.73, 11.552], [-6.157, 6.959, 13.579], [-2.481, 10.283, 13.572], [-0.581, 0.482, 13.712], [-3.709, 3.742, 13.742], [-2.978, 6.931, 13.771], [2.987, 5.971, 13.776], [-0.528, 3.5, 13.832], [0.532, 9.396, 13.83], [0.007, 6.463, 13.91], [-6.473, 4.293, 13.972], [-4.316, 8.614, 15.067], [1.407, 4.54, 15.012], [-1.409, 8.367, 15.011], [1.936, 7.814, 15.078], [-1.912, 5.102, 15.081], [-2.139, 2.102, 15.146], [-4.663, 5.637, 15.246], [-3.966, 11.593, 15.261], [0.828, 1.786, 15.341], [-0.831, 11.1, 15.341], [0.01, 6.45, 16.649], [-5.996, 7.328, 16.627], [-2.644, 9.894, 16.635], [-3.456, 3.816, 16.654], [3.472, 9.07, 16.675], [2.952, 5.994, 16.643], [-2.942, 6.906, 16.655], [0.445, 9.371, 16.686], [-0.436, 3.527, 16.682], [-6.472, 4.287, 16.733], [1.794, 7.746, 18.158], [-0.853, 11.139, 18.086], [-7.781, 6.074, 18.094], [-1.788, 5.155, 18.139], [-4.317, 8.615, 18.082], [1.33, 4.679, 18.142], [-1.308, 8.21, 18.152], [-3.944, 11.6, 18.087], [-2.148, 2.127, 18.108], [-4.698, 5.617, 18.066], [3.49, 9.048, 19.628], [-0.425, 3.434, 19.564], [-3.489, 3.87, 19.571], [-3.031, 6.895, 19.606], [-6.013, 7.299, 19.573], [-5.62, 10.311, 19.572], [-0.01, 6.437, 19.517], [0.455, 9.483, 19.574], [-2.59, 9.901, 19.582], [-6.483, 4.272, 19.55], [-2.15, 2.184, 20.996], [-4.807, 5.571, 21.074], [1.302, 4.71, 21.038], [-1.225, 8.187, 21.052], [-3.905, 11.571, 21.01], [1.706, 7.706, 20.978], [-0.856, 11.19, 21.059], [-7.737, 6.058, 20.995], [-1.701, 5.098, 21.06], [-4.348, 8.669, 21.088]]}}], "notes_on_the_results": {"notes": ["in cells 1 and 2 the two interfaces together are rich in the semiconductor's anions, as the search could choose among a face's endings and add atoms; a real contact with fewer to draw on could have another barrier", "the search could add or remove atoms at the chemical potentials given, as if from a reservoir, and the interface energy includes what that gained; had the two crystals been their only source, with pure elements left over, the same cells would give 1.28 J/m², or less if those elements reacted in turn", "the calculated gap is 0.2 to 0.4 eV narrower than the measured one"]}, "run_times": ["structure search with the learned potential PET-MAD, 3 runs (62 to 165 atoms): 376 to 1,091 s each on 16 vCPUs (AMD EPYC).", "r²SCAN relaxation in our DFT code, 2 runs (62 to 165 atoms): 37 to 216 s each on 16 vCPUs (AMD EPYC).", "r²SCAN single point in our DFT code (62 atoms): 140 s on 16 vCPUs (AMD EPYC).", "r²SCAN single point in our DFT code (165 atoms): 290 s on 60 vCPUs (AMD EPYC)."]}